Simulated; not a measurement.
{"property": "XPS core-level shifts at a defect", "host": "wurtzite AlN", "formula": "AlN", "space_group": "P6_3mc", "defect": "a vacancy of N next to an interstitial H", "symbol": "v_N–H_i(-2)", "charge": -2, "series": ["Core-level shifts of the host's atoms around an interstitial guest next to a vacancy of N in wurtzite AlN"], "method": "Every value is calculated by DFT, and not measured, in the plane-wave PAW program VASP 6.6.1. The cell has 160 sites, on a lattice from r²SCAN in our DFT code, with one mean-value k-point, a cutoff of 410 eV and the PAW files Al_GW, H and N. The start is the lowest state of this charge in an earlier search of many sites, shapes and spins, in r²SCAN and HSE06. Its relaxation is in the meta-GGA r²SCAN, as a closed shell. That state's bonds, charges and core levels are used to choose at most three atoms, within 5.5 Å of the defect. On that structure, r²SCAN, the screened hybrid HSE06 and the GGA PBEsol give each one's binding energy as the difference of two total energies (ΔSCF), without and with a whole core hole. Its electron leaves the cell, the valence electrons relax, and the atoms and the other core electrons are held. The hole has no spin, and there is no spin–orbit coupling. Such an energy holds a constant of the PAW file, so only its shift is given, from a reference in the same supercell. Our own code aligns each cell with the perfect one by its far atoms' core levels, and takes out the potential of a charged defect's images, as Kumagai and Oba's point charges (Phys. Rev. B 89, 195205) in the crystal's calculated static permittivity. Bader charges are from critic2, with the smooth valence density summed in the whole density's basins, so they can differ from all-electron ones. The warm-ups start from neutral atoms' density, which in a charged cell draws a harmless warning from VASP's mixer (BRMIX).", "definitions": "A positive shift is to a higher binding energy. It's that between two peaks of one sample, with one Fermi level, in the limit of few defects. A defect that moves the Fermi level also moves all the peaks together, which isn't counted. A charged defect's own potential is counted, with no screening by free carriers or by a nearby defect of the other sign. The initial-state part is from the Kohn–Sham core level in the ground state, and the screening part is the rest, which is negative where the electrons screen the hole better than at the reference. The final state is the one that an SCF with a closed shell reached, and there are no satellites, widths or intensities. Few atoms lie beside a dilute defect, so a shift doesn't show that its peak could be seen. A small v is a vacancy.", "lab_check": "This method missed its lab check, whose mark was a mean miss of 25%. On 36 shifts of a host's atom with one or two known bonds changed, r²SCAN's mean miss was 0.63 eV, or 56% of the measured shifts' mean size (59% in HSE06 and 52% in PBEsol). Of the 34 that were measured at 0.3 eV or more, it gave 33 the right sign and 1 almost no shift, but it gave the smaller shift of Si–H in silicon the wrong sign. All are lines of O, C, Si, Ge or As, so no metal's line was checked, and none was measured at a lone defect in a bulk crystal. They are of the same bond at a surface, at an interface or in a film, where its strain, screening and charge differ. Our shift was too large in 13 of the 14 where our defect was charged (mostly O–H), and too small in 15 of the 22 where it was neutral. On 6 shifts between two forms of a guest, mostly in heavily doped or implanted samples, r²SCAN's mean miss was 2.55 eV (89%), with every sign right. Most of that miss is from two shifts in SiO₂ between forms of opposite charge, which it made about 2.5 times too large.", "known_error": "In our tests in r²SCAN, a cell about twice as large moved 35 shifts at 16 charged defects by a mean 0.02 eV (1.5% of their mean size) and at most 0.08, and 12 shifts at 6 neutral ones by a mean 0.04 eV (6%) and at most 0.15, at a deep defect in silicon. A cutoff of 600 eV with harder PAW files for the light elements moved 20 shifts by a mean 0.01 eV (0.7%). Like atoms' core levels in the perfect cells differ by up to 0.04 eV, and mostly by under 0.01, so a shift of under 0.1 eV means little. Searching 61 defects again, with three times the random moves, found a lower state at 7 of their 183 stable charges (4%).", "notes": ["Any electrons in the empty site are counted in its neighbours' Bader charges, and can be shared out unevenly among like atoms, so only their sum is reliable.", "H has no core level.", "In our tests on a few gas molecules, the frozen core of this PAW file for Al put two Al 2p shifts a mean 0.15 eV (12%) off all-electron ΔSCF's in PySCF."], "lines": [{"line": "Al 2p", "atom": "Al3", "which": "the Al whose bonds the defect changes most, or one of several such, which is on or near a site of its own, 1.6 Å from the nearest part of the defect", "neighbours_in_r²SCAN": "1 H at 1.63 Å and 3 N at 1.97 to 2.02 Å", "Bader_charge_in_r²SCAN_e": 2.26, "against": "the line of Al in the perfect crystal", "shift_eV": {"r²SCAN": -1.47, "HSE06": -1.41, "PBEsol": -1.39}, "agreement_between_methods": "The three methods agree on the sign. They span 0.08 eV, or 6% of their mean size.", "parts_in_r²SCAN_eV": {"initial_state": -0.93, "screening": -0.54}, "alignment_and_images_included_in_r²SCAN_eV": -0.82, "reference_sites_in_r²SCAN": [{"neighbours": "4 N at 1.89 to 1.90 Å", "Bader_charge_e": 2.4}]}, {"line": "N 1s", "atom": "N9", "which": "of the N at and around the defect, the one with the largest initial-state shift, which is on or near a site of its own, 2.3 Å from the nearest part of the defect", "neighbours_in_r²SCAN": "4 Al at 1.83 to 1.95 Å", "Bader_charge_in_r²SCAN_e": -2.4, "against": "the line of N in the perfect crystal", "shift_eV": {"r²SCAN": -1.57, "HSE06": -1.57, "PBEsol": -1.49}, "agreement_between_methods": "The three methods agree on the sign. They span 0.08 eV, or 5% of their mean size.", "parts_in_r²SCAN_eV": {"initial_state": -1.42, "screening": -0.15}, "alignment_and_images_included_in_r²SCAN_eV": -0.8, "reference_sites_in_r²SCAN": [{"neighbours": "4 Al at 1.89 to 1.90 Å", "Bader_charge_e": -2.4}]}, {"line": "Al 2p", "atom": "Al5", "which": "of the Al at and around the defect, the one with the largest initial-state shift, which is on or near a site of its own, 1.9 Å from the nearest part of the defect", "neighbours_in_r²SCAN": "3 N at 1.92 to 1.97 Å", "Bader_charge_in_r²SCAN_e": 1.18, "against": "the line of Al in the perfect crystal", "shift_eV": {"r²SCAN": -1.87, "HSE06": -1.83, "PBEsol": -1.68}, "agreement_between_methods": "The three methods agree on the sign. They span 0.19 eV, or 11% of their mean size.", "parts_in_r²SCAN_eV": {"initial_state": -1.32, "screening": -0.55}, "alignment_and_images_included_in_r²SCAN_eV": -0.8, "reference_sites_in_r²SCAN": [{"neighbours": "4 N at 1.89 to 1.90 Å", "Bader_charge_e": 2.4}]}], "structure_in_r²SCAN": {"shape": "One H lies between the sites, with 3 Al at 1.63 to 1.94 Å. A 4-fold site of N is empty, 1.92 Å from the H.", "largest_force_eV_per_Å": 0.02, "triplet_above_the_closed_shell_at_this_structure_and_k_point_eV": 0.59, "nearest_and_most_shifted_atoms": {"columns": "atom, x, y and z (Å from the defect's middle), Bader charge (e), and initial-state shift (eV; Al 2p and N 1s) from its own site in the perfect crystal, or for one of the defect's own atoms from its reference", "rows": ["H1 -0.690 -0.395 0.542 -0.93 –", "Al2 0.580 -1.228 -0.043 +2.25 -0.92", "Al3 -0.698 1.177 0.117 +2.26 -0.93", "Al4 2.109 1.311 0.191 +1.13 -1.19", "Al5 0.615 0.261 -2.410 +1.18 -1.32", "Al6 -2.314 -1.330 0.052 +2.40 -0.90", "N7 -2.460 0.455 -0.568 -2.38 -1.35", "N8 0.729 -1.418 1.968 -2.39 -1.20", "N9 -0.887 -2.400 -0.584 -2.40 -1.42", "N10 -0.915 1.351 2.070 -2.41 -1.38", "N11 -2.415 -1.395 1.971 -2.39 -0.86", "Al12 0.705 0.428 2.436 +2.39 -0.97", "Al13 -0.838 -2.282 2.525 +2.39 -0.80", "Al14 -2.421 0.404 2.558 +2.40 -0.94", "N15 2.192 1.260 -3.028 -2.41 -0.76", "N16 3.730 0.422 -0.508 -2.40 -0.72", "N17 0.691 -1.497 -3.167 -2.43 -1.22", "N18 2.345 1.347 2.101 -2.45 -1.25"]}, "primitive_cell_Å": ["3.1071 0.0000 0.0000", "-1.5536 2.6908 0.0000", "0.0000 0.0000 4.9789"], "supercell_matrix": [[-4, 0, 0], [1, -2, 2], [2, 5, 0]], "nearest_image_Å": 12.4}, "run_times": ["r²SCAN relaxation in VASP, with core levels and a triplet's single point (160 atoms): 446 s on 16 vCPUs (Intel Xeon).", "r²SCAN relaxation of the perfect cell in VASP, with core levels (160 atoms): 205 s on 16 vCPUs (AMD EPYC).", "r²SCAN single point in VASP, and its Bader charges in critic2, 2 runs (160 atoms): 220 to 245 s each on 16 vCPUs (AMD EPYC).", "r²SCAN single points without a core hole and with each, in VASP, from a semilocal warm-up, 3 runs (160 atoms): 252 to 526 s each on 16 vCPUs (AMD EPYC, Intel Xeon).", "HSE06 single point without a core hole, in VASP, from a semilocal warm-up, 2 runs (160 atoms): 414 to 627 s each on 16 vCPUs (AMD EPYC, Intel Xeon).", "HSE06 single point with a core hole, in VASP, from a semilocal warm-up, 5 runs (160 atoms): 383 to 719 s each on 16 vCPUs (AMD EPYC, Intel Xeon).", "PBEsol single points without a core hole and with each, in VASP, from a semilocal warm-up, 3 runs (160 atoms): 89 to 383 s each on 16 vCPUs (AMD EPYC, Intel Xeon).", "PBEsol single point without a core hole, in VASP, from a semilocal warm-up (160 atoms): 59 s on 16 vCPUs (Intel Xeon)."]}